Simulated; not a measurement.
{"series": "Core levels after a step on hydroxylated monoclinic HfO₂(-111), with 2.3 terminal OH and 2.3 bridging OH per nm²: ZnEt₂ loses one Et after another, the first as it arrives from the gas", "what_changes": "the number of ligands already lost", "about": "These values are gathered from the members' own records, and the series may have further members that aren't given here. A pair of members is compared in the methods that have both. The methods disagree on it if two put it in opposite orders, each by more than any stated margin, and it's otherwise too close to tell if one is within that margin. Signs are counted likewise. A percentage is null where the mean size is within the margin. Agreement between methods doesn't show that they're right.", "quantities": [{"quantity": "Zn 2p3/2 binding energy from the clean face's vacuum level, in eV", "methods_and_checks": ["Plane-wave PAW DFT in VASP 6.6.1, as the difference of total energies with and without a core hole, corrected on a surface for the hole's periodic images. Each functional takes the same structure, which r²SCAN+rVV10 in our DFT code relaxed, mostly from a learned potential's proposal. Each element's binding energies are tied to one measured line, so the functionals' agreement on their size shows little, and it's their changes between members that test them. The runs have a frozen core, and on our test molecules r²SCAN's 2p shifts of Al, Si, P and S were on average 6 to 7% larger than all-electron PySCF's, by up to 0.6 eV, and some metals' were off by as large a share or more. A small shift whose initial- and final-state parts nearly cancel can be off by a larger one. A member with unlike atoms of an element gives the sort that its note names. Unless the quantity names an element, that atom can be of another element from one member to the next, as the one that binds comes first. Outside metals each face has its own zero, its vacuum level, so a change of binding energy between faces includes that of their potentials, and spectra wouldn't show it as it stands. Members can differ in their site and coverage, and their own records have the known errors."], "members": [{"member": "0", "note": "2p3/2 of Zn in C2H5Zn, bonded to C, and to 2 O of the surface; its sort is unchecked against measurements", "r²SCAN": 1026.84, "HSE06": 1026.89, "PBEsol": 1026.75}, {"member": "1", "note": "2p3/2 of Zn, bonded to 2 O of the surface; its sort is unchecked against measurements", "r²SCAN": 1027.99, "HSE06": 1028.1, "PBEsol": 1027.85}], "agreement": {"margin": 0.1, "all methods": {"on_each_member's_sign": {"agree": 2, "disagree": 0}, "on_each_pair's_order": {"agree": 1, "disagree": 0}}, "HSE06 against r²SCAN": {"on_each_member's_sign": {"agree": 2, "disagree": 0}, "on_each_pair's_order": {"agree": 1, "disagree": 0}, "mean_difference": 0.08, "mean_absolute_difference_as_percent_of_the_mean_size": 0.0, "mean_absolute_difference_in_changes_between_members_as_percent_of_their_mean_size": 5.2}, "PBEsol against r²SCAN": {"on_each_member's_sign": {"agree": 2, "disagree": 0}, "on_each_pair's_order": {"agree": 1, "disagree": 0}, "mean_difference": -0.115, "mean_absolute_difference_as_percent_of_the_mean_size": 0.0, "mean_absolute_difference_in_changes_between_members_as_percent_of_their_mean_size": 4.3}}}, {"quantity": "shift from the substrate's own line, of a surface atom that the species has changed, in eV", "methods_and_checks": ["Plane-wave PAW DFT in VASP 6.6.1, as the difference of total energies with and without a core hole, corrected on a surface for the hole's periodic images. Each functional takes the same structure, which r²SCAN+rVV10 in our DFT code relaxed, mostly from a learned potential's proposal. Each element's binding energies are tied to one measured line, so the functionals' agreement on their size shows little, and it's their changes between members that test them. The runs have a frozen core, and on our test molecules r²SCAN's 2p shifts of Al, Si, P and S were on average 6 to 7% larger than all-electron PySCF's, by up to 0.6 eV, and some metals' were off by as large a share or more. A small shift whose initial- and final-state parts nearly cancel can be off by a larger one. A member with unlike atoms of an element gives the sort that its note names. Unless the quantity names an element, that atom can be of another element from one member to the next, as the one that binds comes first. Outside metals each face has its own zero, its vacuum level, so a change of binding energy between faces includes that of their potentials, and spectra wouldn't show it as it stands. Members can differ in their site and coverage, and their own records have the known errors."], "members": [{"member": "0", "note": "1s of surface O bonded to 2 Hf, and to Zn of the species; its sort is unchecked against measurements", "r²SCAN": -0.06, "HSE06": -0.07, "PBEsol": -0.06}, {"member": "1", "note": "1s of surface O bonded to Hf, and to Zn of the species; its sort is unchecked against measurements", "r²SCAN": -0.65, "HSE06": -0.69, "PBEsol": -0.58}], "agreement": {"margin": 0.1, "all methods": {"on_each_member's_sign": {"agree": 1, "disagree": 0, "too_close_to_tell": 1}, "on_each_pair's_order": {"agree": 1, "disagree": 0}}, "HSE06 against r²SCAN": {"on_each_member's_sign": {"agree": 1, "disagree": 0, "too_close_to_tell": 1}, "on_each_pair's_order": {"agree": 1, "disagree": 0}, "mean_difference": -0.025, "mean_absolute_difference_as_percent_of_the_mean_size": 7.0, "mean_absolute_difference_in_changes_between_members_as_percent_of_their_mean_size": 5.1}, "PBEsol against r²SCAN": {"on_each_member's_sign": {"agree": 1, "disagree": 0, "too_close_to_tell": 1}, "on_each_pair's_order": {"agree": 1, "disagree": 0}, "mean_difference": 0.035, "mean_absolute_difference_as_percent_of_the_mean_size": 9.9, "mean_absolute_difference_in_changes_between_members_as_percent_of_their_mean_size": 11.9}}}]}